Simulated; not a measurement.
{"formula": "Hf2ZnN", "space_group": "P6_3/mmc", "property": "relaxed structure and formation energy", "method": {"name": "r²SCAN", "program": "dft", "known_error": "On compounds other than oxides and halides in our tests, it missed measured formation enthalpies by 0.06 eV per atom and volumes by 1.6% on average. Its competing phases and elements may have used any of our builds. Put on one zero, their energies agreed within 0.13 meV per atom in nine of ten, but about one magnetic run in fifty ended in another state."}, "notes": ["A learned potential took the relaxation's first steps, and DFT finished it. No distortion of lower symmetry was looked for, except any that an order of spins or orbitals brings, so the crystal may be unstable against one.", "The values with spin–orbit coupling rest on a further run, with no atom moved. All the others leave it out.", "The hull is built from a list of measured and predicted phases of these elements, in the same method. Most of those were relaxed by a learned potential and then loosely by DFT, which in a few left the potential's cell as it was.", "In our tests the cohesive energies of 22 transition metals missed by 0.4 eV per atom on average, and a compound carries its elements' errors in proportion.", "The states at the Fermi level are averaged over about 0.1 eV.", "The formation energy is relative to hcp Hf, hcp Zn and N₂ molecules."], "structure": {"cell": {"a": 3.222, "c": 13.821}, "sites": [["Hf", "4f", "1/3", "2/3", 0.5894], ["Zn", "2c", "1/3", "2/3", 0.25], ["N", "2a", 0, 0, 0]], "relaxed_in": "r²SCAN", "before_relaxation": {"source": "a calculated one from the Open Quantum Materials Database", "space_group": "P6_3/mmc", "cell": {"a": 3.226, "c": 13.874}, "sites": [["Hf", "4f", "1/3", "2/3", 0.589], ["Zn", "2c", "1/3", "2/3", 0.25], ["N", "2a", 0, 0, 0]]}}, "values": {"formation_energy_eV_per_atom": -1.039, "energy_above_hull_meV_per_atom": 96, "cohesive_energy_eV_per_atom": 5.79, "band_gap_eV": 0.0, "states_at_fermi_level_per_eV_per_atom": 0.37, "unenhanced_sommerfeld_coefficient_mJ_per_K2_per_mol_of_atoms": 0.87, "density_g_per_cm3": 11.67, "volume_Å3_per_atom": 15.53, "magnetic_order": "none", "formation_energy_with_spin_orbit_eV_per_atom": -1.039, "band_gap_with_spin_orbit_eV": 0.0, "states_at_fermi_level_with_spin_orbit_per_eV_per_atom": 0.37, "dimensions_of_bonding": 3, "is_polar": false, "nearest_neighbours_Å": {"Hf–N": 2.23, "Hf–Zn": 2.9}, "neighbours": {"Hf": "3 N at 2.23 Å, 3 Zn at 2.90 Å and 9 Hf (3 at 3.09 and 6 at 3.22 Å)", "Zn": "6 Hf at 2.90 Å and 6 Zn at 3.22 Å [anticuboctahedron]", "N": "6 Hf at 2.23 Å [NHf₆ octahedron]"}, "lowest_mixture_of_other_formulas": [{"formula": "Hf3Zn3N", "space_group": "Fd-3m", "share_of_atoms": 0.583, "formation_energy_eV_per_atom": -0.796, "structure_is_from": "the Materials Project"}, {"formula": "Hf3N2", "space_group": "R-3m", "share_of_atoms": 0.417, "formation_energy_eV_per_atom": -1.608, "structure_is_from": "the Materials Project"}], "energy_above_that_mixture_meV_per_atom": 96}, "notes_on_the_results": {"notes": ["Through its 3 N, Hf shares edges with 3 Hf, and corners with 9 Hf (Hf–N–Hf 92 to 180°). That count leaves out Zn.", "Another structure of this formula, one built by analogy with a form of Ti₂ZnN, in space group Cmcm, lies 55 meV per atom below the crystal. That structure has a formation energy of −1.094 eV per atom and 14.9 Å³ per atom, and is listed with 8 atoms in its primitive cell. On its own mesh of k-points, that structure's gap is zero in r²SCAN.", "No lower state came from starting with parallel spins. The first, coarse run had moments, which died in the relaxation."]}, "run_times": {"relaxation_and_ground_state": ["The learned potential PET-MAD, first guess at the structure, which DFT may not use (8 atoms): 9 s on 4 vCPUs (Intel Xeon).", "r²SCAN single point, 5 runs (8 atoms): from 9 s (363 k-points, light settings) to 18 s (900 k-points) on 4 vCPUs (AMD EPYC), summing to 70 s.", "r²SCAN relaxation, 2 runs (8 atoms, 432 k-points, spin-polarised, 5 steps): 11 to 12 s each on 16 vCPUs (AMD EPYC).", "r²SCAN single point with band energies (8 atoms, 432 k-points, bands at 150 k-points): 24 s on 4 vCPUs (AMD EPYC).", "r²SCAN single point with density of states (8 atoms, 243 k-points, 1,944-point k-mesh for the density of states): 24 s on 4 vCPUs (AMD EPYC).", "r²SCAN+SOC single point with density of states (8 atoms, 243 k-points, 1,944-point k-mesh for the density of states): 21 s on 16 vCPUs (AMD EPYC).", "Together these used 20 vCPU-minutes."]}}